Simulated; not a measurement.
{"formula": "PdCuZn2", "space_group": "Pmmn", "property": "optical response and colour of a metal", "method": {"name": "r²SCAN", "program": "dft", "known_error": "In our tests on 21 metals, its reflectance near 633 nm missed the measured one by 4 percentage points in the median, but by 19 to 28 in copper, TiN and AuAl₂, and in an earlier test by 38 in VN."}, "notes": ["The spectrum is that of independent particles, without local fields or spin–orbit coupling. The free electrons' damping isn't calculated, but taken as 0.1 eV. The transitions between bands are smeared by 0.1 eV, and their lifetimes, which would smooth peaks and dips, are left out.", "A reflectance is a flat surface's at normal incidence, and the colour is that of its mirror reflection in daylight. They and ε are means over polarisations. The film is free-standing and has that mean ε, and the sunlight is AM1.5G. The sphere is far smaller than the wavelength, and a value for a range is a mean over photon energy.", "r²SCAN puts the filled d bands of Cu too high, so any transitions from them begin too low, in a true metal by some tenths of an eV.", "The lowest plasmon is taken as the first energy at which ε₁ rises through zero with an ε₂ under 2, or under 5 if that zero is sharp. The strongest peak of energy loss can lie far higher. Over 8 eV ε₁ often grazes zero, so the plasmon can be many eV wide, and another zero could have counted. Its energy hasn't been tested against measurement."], "caution": "The crystal's structure or ground state is in some doubt; see the notes after the results.", "values": {"unscreened_plasma_energy_of_free_electrons_eV": 8.08, "least_unscreened_plasma_energy_over_polarisations_eV": 6.87, "polarisation_of_plasmon_and_onset": "along a", "lowest_plasmon_eV": 12.05, "interband_onset_eV": null, "reflectance_percent": {"450 nm": 49, "550 nm": 68, "633 nm": 80, "650 nm": 81}, "permittivity_at_633_nm": {"ε1": -13, "ε2": 6.9}, "interband_ε2": {"0.5 eV": 22, "0.75 eV": 18, "1 eV": 27, "1.25 eV": 11, "1.5 eV": 7.1, "2 eV": 6.0, "3 eV": 7.0, "5 eV": 6.6}, "plasmonic_quality_−ε1/ε2_at_633_nm": 1.8, "colour_CIELAB": {"L*": 86, "a*": 3, "b*": 17, "C*": 17}, "sunlight_absorbed_by_an_opaque_piece_percent": 22, "daylight_through_a_10_nm_film_percent": 45, "width_of_hyperbolic_range_eV": 0.0, "absorption_of_a_small_sphere_in_water_um2_per_um3": {"400 to 700 nm": 30, "700 to 1350 nm": 1.9}, "mean_interband_ε2_from_800_to_2500_nm": 17}, "structure": {"origin_choice": 2, "cell": {"a": 4.32, "b": 5.464, "c": 4.5}, "sites": [["Pd", "2a", 0.25, 0.25, 0.1853], ["Cu", "2b", 0.25, 0.75, 0.1904], ["Zn", "4e", 0.25, 0.4994, 0.689]], "relaxed_in": "r²SCAN", "starting_structure": "a calculated one from the Alexandria database"}, "ground_state": {"method": "r²SCAN", "program": "dft", "energy_above_hull_meV_per_atom": 21, "magnetic_order": "none"}, "notes_on_the_results": {"notes": ["The free electrons' plasma energy is 8.08 eV (9.0 along a, 6.9 along b and 8.2 along c). The plasmon is given for light polarised along a, where the crystal conducts best. With the transitions between bands, the lowest plasmon lies at 12.05 eV, where that polarisation's ε₁ rises through zero and ε₂, with the free electrons' part, is 1.6.", "Up to 8 eV, the mean ε₂ of the transitions between bands has local peaks of 27 at 1.0 eV and 8.1 at 4.1 eV. For light polarised along a, the ε₂ of the transitions between bands is already over 1 at 0.3 eV, the lowest energy that is looked at, so no onset is given. A clear window, in which it stays under 1 just above the plasmon, is looked for only where the plasmon lies under 5 eV.", "At 633 nm, by axis, ε is −14 + 2.8i along a, −13 + 7.6i along b and −12 + 10i along c. Depending on the polarisation, it reflects 91% along a, 77% along b and 71% along c, a contrast of 20 points.", "The absorption of a small sphere of it in water has no strong, clear peak between 0.5 and 5 eV, but rises to 76 μm² per μm³ by 5 eV. The sphere's plasmon needs ε₁ near −3.5 and a small ε₂.", "From 7.14 eV to 8 eV, the highest that is looked at, ε₁ is negative for one polarisation and positive for another, and that is the widest of several such stretches. But to count as hyperbolic it has to be larger in size than ε₂ in both, and no such range is 0.05 eV wide. Within that stretch it comes nearest at 7.82 eV, where ε is −0.20 + 3.9i along a, 0.19 + 4.2i along b and 0.18 + 3.5i along c.", "The remaining notes are on the crystal's structure and ground state.", "Another structure of this formula, one from Alexandria in space group P4/mmm, lies 6 meV per atom below the crystal."]}, "run_times": {"this_property": ["r²SCAN single point with independent-particle optics (8 atoms, 588 k-points, 294-point k-mesh for the optics, 108 bands, k·p interpolation between the k-points): 2.3 min on 4 vCPUs (Intel Xeon)."]}}